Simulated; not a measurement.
{"formula": "CaMo13P9", "space_group": "P-6m2", "property": "electric field gradients and quadrupole couplings", "method": {"name": "r²SCAN", "program": "dft", "known_error": "In our tests on 74 crystals, 83 quadrupole couplings of various elements lay typically 10% from the measured ones, and within 25% four times in five, though small ones can be far off."}, "notes": ["The gradients are for atoms at rest. Vzz is the tensor's principal value of largest size. A coupling is the size of eQVzz/h, for the isotope's tabulated quadrupole moment Q (Stone, IAEA, INDC(NDS)-0833, 2021). A site's number counts its element's sites in the structure's order."], "values": {"sites": {"Ca": {"Vzz_1e21_V_per_m2": 0.4, "asymmetry": 0.0, "Vzz_axis": "along c", "isotope": "43Ca", "quadrupole_coupling_size_MHz": 0.397, "highest_NQR_line_MHz": 0.085}, "Mo1": {"Vzz_1e21_V_per_m2": 3.61, "asymmetry": 0.0, "isotope": "95Mo", "quadrupole_coupling_size_MHz": 1.92, "highest_NQR_line_MHz": 0.576}, "Mo2": {"Vzz_1e21_V_per_m2": -1.11, "asymmetry": 0.07, "isotope": "95Mo", "quadrupole_coupling_size_MHz": 0.592, "highest_NQR_line_MHz": 0.177}, "Mo3": {"Vzz_1e21_V_per_m2": 0.6, "asymmetry": 0.66, "isotope": "95Mo", "quadrupole_coupling_size_MHz": 0.321, "highest_NQR_line_MHz": 0.09}, "Mo4": {"Vzz_1e21_V_per_m2": -3.2, "asymmetry": 0.09, "isotope": "95Mo", "quadrupole_coupling_size_MHz": 1.7, "highest_NQR_line_MHz": 0.51}, "P1": {"Vzz_1e21_V_per_m2": 2.83, "asymmetry": 0.37}, "P2": {"Vzz_1e21_V_per_m2": 0.99, "asymmetry": 0.25}, "P3": {"Vzz_1e21_V_per_m2": 2.7, "asymmetry": 0.59}}}, "structure": {"cell": {"a": 10.844, "c": 3.308}, "sites": [["Ca", "1a", 0, 0, 0], ["Mo", "1c", "1/3", "2/3", 0], ["Mo", "3k", 0.5737, 0.4263, 0.5], ["Mo", "3k", 0.8566, 0.1434, 0.5], ["Mo", "6l", 0.0546, 0.3843, 0], ["P", "3j", 0.7679, 0.2321, 0], ["P", "3k", 0.1259, 0.8741, 0.5], ["P", "3k", 0.4301, 0.5699, 0.5]], "relaxed_in": "r²SCAN", "starting_structure": "a guess, made by putting other elements into another crystal's structure, and relaxing or resizing it with learned potentials"}, "ground_state": {"method": "r²SCAN", "program": "dft", "energy_above_hull_meV_per_atom": 20, "magnetic_order": "none"}, "notes_on_the_results": {"notes": ["At Mo1, Mo2, Mo3, Mo4, P1, P2 and P3, a coarser mesh of k-points may change the gradient by up to a quarter, or by 0.04 × 10²¹ V/m² where it is small."]}, "run_times": {"this_property": ["r²SCAN single point with electric field gradients, 2 runs (23 atoms): 16 s (375 k-points) and 29 s (684 k-points) on 16 vCPUs (AMD EPYC)."]}}